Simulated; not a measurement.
{"film": "amorphous CaMgSi₂O₆", "guest": "Cr", "charge": "+2", "method": "Plane-wave PAW DFT in our DFT code, at Γ, in fixed periodic cells with one added atom of the guest. Many starts were proposed by a learned potential, and r²SCAN found every structure here, with a cutoff of 330 eV, coarse grids and a held total spin. Energies are single points at those structures, with a free spin and the program's search for lower electronic states, in r²SCAN, r²SCAN+rVV10 and PBEsol at 570 eV, and in HSE06 and DD-PBE0 at 510 eV. (The cutoffs are smooth, and the program's warnings quote their upper ends, 10% higher.) Another method may prefer another site, spin or path than r²SCAN's. DD-PBE0 is PBE0 with 1/ε∞ of exact exchange, here 0.38. A full shell with a wide gap was tested for a magnetic state only in r²SCAN. There is no spin–orbit coupling, and no thermal or zero-point term. A cell's highest filled and lowest empty Kohn–Sham levels are given where they lie at the guest, shifted for its images, which can put them outside the gap.", "cells": "The film is modelled by 6 periodic cells, with no surface, which were chosen from 8 for a low energy, a wide gap and few dangling bonds. First the learned potential PET-MAD-S 1.6 quenched them from the melt at a median rate of about 70 K/ps, with springs to keep hot anions from pairing. r²SCAN, in an earlier build of our DFT code, then aged each by keeping whichever of over 100 local disturbances lowered it, and r²SCAN+rVV10 relaxed it to zero stress. This record uses 2 of them.", "check_against_measurements": "This film and charge haven't been checked. In the method's main check, which it missed, singly charged ions' barriers in SiO₂ and As₂Se₃ were about a quarter too low. Six looser comparisons were from 56% too low to 31% too high, and four disputed or doubtful measurements were missed by factors of 2 to 9.", "known_errors": "Cells' barriers scatter by a median 21% of their mean. A missed chain leaves a barrier too high, and a missed site too low. Searched twice as hard from another seed, 11 barriers under 2.8 eV moved by a mean of 7% (37% at worst). Higher ones are usually too high: 11 moved by a mean of 12% (39% at worst), mostly downwards. The RPA, at r²SCAN's structures, differed from 113 full shells' barriers by a mean of 4%, and VASP's r²SCAN from 14 barriers by 1%. In cells four times as large, 9 barriers at charge +1 moved by a mean of 1.4%, and 3 other saddles weren't found again. Real films have rarer and deeper traps, and other defects, than a few small cells do.", "film_alone": {"atoms_in_a_cell": {"Ca": 11, "Mg": 11, "O": 66, "Si": 22}, "density_g_per_cm3": 2.88, "r²SCAN_permittivity_at_Γ_as_a_median_of_three_cells": {"static": 7.91, "optical": 2.63}, "gap_at_Γ_eV": {"r²SCAN": 4.8, "r²SCAN+rVV10": 4.7, "PBEsol": 4.13, "HSE06": 5.9, "DD-PBE0": 7.95}}, "definitions": "A cell's barrier is the highest top on the lowest chain of hops found that takes the guest from its lowest site to a site at least 10 Å away, and counts from the lowest site. The search, in r²SCAN, pulled the guest from the low sites in many directions, ran elastic bands between some of them, converged the saddles that mattered, and relaxed to both sides of each. The other methods were run only at the first site and r²SCAN's one or two highest tops, so they can miss their own highest. It's that atom's own barrier, with no field and no other defect. The charge is the whole cell's, and the barrier has no correction for its images. The film's strain energy is that of its atoms as they stand, with the guest taken away, over the untouched film. Its lasting change compares the last site with the first, each emptied and relaxed. Two of the film's atoms count as bonded up to 0.33 Å over their covalent radii's sum, unless both are Si, Ge, B or P and they share two or more N, O or C neighbours. A bond is listed as broken or made only if their distance also changes by over 0.5 Å, and a metal's contacts with metals, Si or Ge aren't listed.", "this_charge's_mean_energy_over_the_stablest_at_mid-gap_eV": {"r²SCAN": 0.0, "HSE06": 0.0}, "mean_barrier_eV": {"r²SCAN": 2.7, "r²SCAN+rVV10": 2.69, "PBEsol": 2.65, "HSE06": 2.74, "DD-PBE0": 2.76}, "methods_spread_percent_of_r²SCAN's": 4, "methods_agree_on_the_cells'_order": true, "rates": {"about": "log₁₀ of the rate a second of such a move, from each method's mean barrier, with an assumed prefactor of 10¹³ a second, no field, and the film and the charge unchanged. An error of 0.2 eV is 1.5 powers of ten at 400 °C.", "100 °C": {"r²SCAN": -23.5, "r²SCAN+rVV10": -23.3, "PBEsol": -22.8, "HSE06": -24.0, "DD-PBE0": -24.3, "r²SCAN's_slowest_and_fastest_cells": [-33.9, -13.0]}, "400 °C": {"r²SCAN": -7.2, "r²SCAN+rVV10": -7.1, "PBEsol": -6.8, "HSE06": -7.5, "DD-PBE0": -7.7, "r²SCAN's_slowest_and_fastest_cells": [-13.0, -1.4]}}, "by_cell": {"cell 1": {"search": "20 paths that a learned potential proposed, 579 pulls (17 of them drawing together atoms of the film that had lost a bond) and 19 bands met 299 sites and 90 converged saddles, in 26,532 force calls, of which the last 8,167 gained little or nothing. It had gone on from a lower site that was found after it first ended.", "barrier_eV": {"r²SCAN": 3.47, "r²SCAN+rVV10": 3.45, "PBEsol": 3.22, "HSE06": 3.5, "DD-PBE0": 3.53}, "r²SCAN": {"lowest_site": {"film's_bonds_changed": {"broken": {"Ca–O": 20, "Mg–O": 12, "Si–O": 3}, "made": {"Ca–O": 16, "Mg–O": 13, "Si–O": 3}}, "neighbours_Å": "O 1.95, O 2.01, O 2.01, O 2.03, O 2.54", "guest's_Bader_charge_e": 1.42, "cell's_moment_μB": 4.0, "guest's_Hirshfeld_moment_μB": 3.55, "highest_filled_level": {"over_the_film's_valence_edge_eV": 1.31, "share_on_the_guest": 0.79}, "film's_strain_energy_eV": 3.22, "atoms_within_3.6_Å_of_the_guest_xyz": "O -0.80 1.03 -1.44; O 1.68 0.02 -1.09; O 1.10 -1.15 1.23; O -1.80 0.08 0.93; O 1.23 2.20 0.34; Si 2.31 1.44 -0.61; Ca 0.51 -0.01 -3.07; Si -2.29 1.63 -1.39; Si -1.88 0.65 2.46; Mg 0.44 -0.72 3.07; Mg -3.04 -1.17 0.02; Si 1.02 -2.79 1.46; O -0.77 1.80 2.73; O -0.26 -3.44 0.76; Ca 3.35 -1.17 0.42; Mg 1.27 2.41 2.34"}, "highest_top": {"distance_from_the_lowest_site_Å": 7.0, "film's_bonds_changed_since_then": {"broken": {"Ca–O": 10, "Mg–O": 1}, "made": {"Ca–O": 8, "Mg–O": 4}}, "neighbours_Å": "O 1.89, O 2.00, O 2.07, O 2.08", "guest's_Bader_charge_e": 1.41, "cell's_moment_μB": 4.0, "guest's_Hirshfeld_moment_μB": 3.54, "highest_filled_level": {"over_the_film's_valence_edge_eV": 1.11, "share_on_the_guest": 0.77}, "lowest_empty_level": {"over_the_film's_valence_edge_eV": 3.47, "share_on_the_guest": 0.72}, "film's_strain_energy_eV": 4.3, "atoms_within_3.6_Å_of_the_guest_xyz": "O -0.23 -1.73 0.72; O 0.10 0.80 -1.83; O 1.85 -0.63 -0.68; O -1.40 1.32 0.79; Si 1.68 0.52 -1.85; Mg -1.64 1.54 -1.30; O -2.42 -0.40 -1.06; Mg 1.08 -2.52 -0.57; Ca -0.33 1.34 2.88; O 2.39 1.88 -1.20; O 1.64 0.22 2.92; Si -0.92 -2.75 1.71; O 0.06 3.31 -1.01; O 0.59 -2.45 -2.54"}, "hops": [{"top_eV": 3.08, "top_is": "the highest point of a pull or a band, as no saddle converged", "neighbours_at_the_top_Å": "O 1.96, O 2.02, O 2.10, O 2.40, Ca 3.12", "next_site_eV": 2.1, "neighbours_there_Å": "O 1.97, O 1.99, O 2.11, O 2.14", "guest_moves_Å": 4.1, "film's_largest_move_Å": 1.4, "lesser_sites_passed": 2}, {"top_eV": 2.54, "neighbours_at_the_top_Å": "O 1.96, O 2.04, O 2.15, O 2.48, O 2.56, O 2.59, Si 2.68", "next_site_eV": 1.77, "neighbours_there_Å": "O 1.94, O 2.02, O 2.12, O 2.54, Si 2.86", "guest_moves_Å": 0.8, "film's_largest_move_Å": 1.5, "lesser_sites_passed": 1}, {"top_eV": 3.47, "neighbours_at_the_top_Å": "O 1.89, O 2.00, O 2.07, O 2.08", "next_site_eV": 2.34, "neighbours_there_Å": "O 1.91, O 1.92, O 2.00, O 2.27, O 2.60", "guest_moves_Å": 4.7, "film's_largest_move_Å": 2.2, "lesser_sites_passed": 6}, {"top_eV": 2.96, "neighbours_at_the_top_Å": "O 2.00, O 2.01, O 2.05, O 2.09, O 2.59, Ca 2.85", "next_site_eV": 2.3, "neighbours_there_Å": "O 1.96, O 1.98, O 1.99, O 2.19", "guest_moves_Å": 0.7, "film's_largest_move_Å": 2.3, "lesser_sites_passed": 1}, {"top_eV": 2.85, "neighbours_at_the_top_Å": "O 1.97, O 2.01, O 2.06, O 2.11, O 2.44", "next_site_eV": 1.96, "neighbours_there_Å": "O 2.04, O 2.06, O 2.06, O 2.33, O 2.34, Ca 3.38", "guest_moves_Å": 3.0, "film's_largest_move_Å": 1.8}, {"top_eV": 3.4, "neighbours_at_the_top_Å": "O 1.93, O 2.08, O 2.23, O 2.41, O 2.55", "next_site_eV": 1.71, "neighbours_there_Å": "O 1.93, O 2.00, O 2.03, O 2.06", "guest_moves_Å": 3.5, "film's_largest_move_Å": 1.0, "lesser_sites_passed": 2}], "film's_bonds_changed_at_the_end": {"broken": {"Ca–O": 8, "Mg–O": 4}, "made": {"Ca–O": 7, "Mg–O": 5}}, "lasting_change_in_the_film_eV": -0.36}}, "cell 2": {"search": "4 paths that a learned potential proposed, 599 pulls (15 of them drawing together atoms of the film that had lost a bond) and 24 bands met 229 sites and 65 converged saddles, in 19,666 force calls, of which the last 4,429 gained little or nothing.", "barrier_eV": {"r²SCAN": 1.93, "r²SCAN+rVV10": 1.93, "PBEsol": 2.08, "HSE06": 1.97, "DD-PBE0": 1.99}, "r²SCAN": {"lowest_site": {"film's_bonds_changed": {"broken": {"Ca–O": 1, "Mg–O": 5, "Si–O": 2}, "made": {"Mg–O": 5, "Si–O": 1}}, "neighbours_Å": "O 2.00, O 2.03, O 2.04, O 2.12", "guest's_Bader_charge_e": 1.45, "cell's_moment_μB": 4.0, "guest's_Hirshfeld_moment_μB": 3.64, "highest_filled_level": {"over_the_film's_valence_edge_eV": 0.82, "share_on_the_guest": 0.84}, "film's_strain_energy_eV": 3.77, "atoms_within_3.6_Å_of_the_guest_xyz": "O -0.70 0.39 1.83; O -0.22 1.97 -0.44; O 1.05 0.08 -1.74; O -0.26 -2.09 0.20; Si -0.07 1.80 2.36; Si 2.66 0.07 -1.35; Ca -0.72 -0.74 -2.91; Si -1.63 2.42 -1.05; O 2.83 1.43 -0.34; O 1.27 2.39 1.75; O -1.88 1.33 -2.26; Mg 1.39 2.99 -0.15; O -3.24 -0.65 0.52; Si -0.88 -3.12 -0.90; O 3.10 -1.27 -0.64; O -2.77 2.10 0.11; Mg -2.59 -0.17 2.44"}, "highest_top": {"distance_from_the_lowest_site_Å": 2.3, "film's_bonds_changed_since_then": {"broken": {"Ca–O": 1, "Mg–O": 3, "Si–O": 1}, "made": {"Ca–O": 3, "Mg–O": 4, "Si–O": 1}}, "neighbours_Å": "O 2.01, O 2.03, O 2.08, O 2.12, O 2.41, Mg 2.56", "guest's_Bader_charge_e": 1.39, "cell's_moment_μB": 4.0, "guest's_Hirshfeld_moment_μB": 3.56, "highest_filled_level": {"over_the_film's_valence_edge_eV": 1.46, "share_on_the_guest": 0.75}, "lowest_empty_level": {"over_the_film's_valence_edge_eV": 3.3, "share_on_the_guest": 0.72}, "film's_strain_energy_eV": 3.67, "atoms_within_3.6_Å_of_the_guest_xyz": "O 1.90 0.56 0.33; O 0.10 1.82 -0.90; O 0.53 -2.00 0.15; O -1.67 -0.50 1.21; O -1.68 -1.04 -1.37; Mg 1.84 -1.15 1.36; Si 1.66 2.00 -0.42; Si -2.27 -1.47 0.09; Ca -1.78 1.19 -1.97; O 0.64 -0.53 2.85; Ca 0.97 -2.03 -2.39; O -0.60 1.94 2.81; Si -0.23 -3.46 0.29; O -1.84 -3.03 0.42; O 0.70 0.05 -3.51"}, "hops": [{"top_eV": 1.68, "neighbours_at_the_top_Å": "O 1.97, O 2.03, O 2.05, O 2.13", "next_site_eV": 0.44, "neighbours_there_Å": "O 2.01, O 2.01, O 2.08, O 2.09", "guest_moves_Å": 0.2, "film's_largest_move_Å": 1.5}, {"top_eV": 1.93, "neighbours_at_the_top_Å": "O 2.01, O 2.03, O 2.08, O 2.12, O 2.41, Mg 2.56", "next_site_eV": 0.56, "neighbours_there_Å": "O 1.98, O 2.07, O 2.12, O 2.18, O 2.29", "guest_moves_Å": 2.9, "film's_largest_move_Å": 2.9, "lesser_sites_passed": 7}, {"top_eV": 1.51, "neighbours_at_the_top_Å": "O 1.90, O 1.97, O 2.09, O 2.60, O 2.60", "next_site_eV": 0.5, "neighbours_there_Å": "O 1.98, O 2.00, O 2.11, O 2.17, O 2.39", "guest_moves_Å": 4.1, "film's_largest_move_Å": 0.9, "lesser_sites_passed": 6}, {"top_eV": 1.72, "neighbours_at_the_top_Å": "O 1.97, O 1.99, O 2.10, O 2.26, O 2.53", "next_site_eV": 1.0, "neighbours_there_Å": "O 1.98, O 1.99, O 2.08, O 2.19, O 2.46, Ca 3.47", "guest_moves_Å": 4.1, "film's_largest_move_Å": 1.2, "lesser_sites_passed": 4}, {"top_eV": 1.82, "neighbours_at_the_top_Å": "O 1.92, O 1.99, O 2.08, O 2.27, Ca 2.82", "next_site_eV": 1.19, "neighbours_there_Å": "O 1.95, O 1.97, O 2.00, O 2.08, Ca 2.88", "guest_moves_Å": 4.7, "film's_largest_move_Å": 1.7, "lesser_sites_passed": 6}, {"top_eV": 1.93, "neighbours_at_the_top_Å": "O 1.96, O 2.03, O 2.05, O 2.14, Ca 3.25", "next_site_eV": 1.55, "neighbours_there_Å": "O 1.99, O 2.00, O 2.04, O 2.12, O 2.35, Ca 2.81", "guest_moves_Å": 1.2, "film's_largest_move_Å": 1.0, "lesser_sites_passed": 2}], "film's_bonds_changed_at_the_end": {"broken": {"Ca–O": 11, "Mg–O": 7, "Si–O": 1}, "made": {"Ca–O": 9, "Mg–O": 7, "Si–O": 1}}, "lasting_change_in_the_film_eV": 0.13}}}, "run_times": ["further relaxations at one charge, in r²SCAN at the searches' cutoff, in our DFT code, 2 runs (111 atoms): 118 to 132 s each on one H100.", "a stretch of the search for hops, in r²SCAN at the searches' cutoff, in our DFT code, 7 runs (111 atoms): 603 to 2,628 s each on one H100.", "searches for saddles and their ends with a learned potential, and not DFT, 6 runs (111 atoms): 185 to 432 s each on one shared H100.", "saddles from proposed paths, in r²SCAN at the searches' cutoff, in our DFT code, 3 runs (111 atoms): 112 to 489 s each on one H100.", "bands that could complete a lower chain, in r²SCAN at the searches' cutoff, in our DFT code, 4 runs (111 atoms): 37 to 94 s each on one H100.", "relaxations of the film with the guest taken out, in r²SCAN at the searches' cutoff, in our DFT code, 3 runs (110 atoms): 205 to 486 s each on 4 vCPUs (AMD EPYC 9755).", "single points in r²SCAN, with the search for lower states, in our DFT code, 9 runs (110 to 111 atoms): 102 to 1,083 s each on 8 vCPUs (AMD EPYC 9755).", "single points in r²SCAN, then r²SCAN+rVV10, then PBEsol, with the search for lower states, in our DFT code, 6 runs (111 atoms): 199 to 424 s each on 8 vCPUs (AMD EPYC 9755).", "single points in HSE06, then DD-PBE0, with the search for lower states, in our DFT code, 6 runs (111 atoms): 30 to 61 s each on one H100."]}